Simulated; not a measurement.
{"formula": "Ba2MgMoO6", "space_group": "Fm-3m", "property": "lattice thermal conductivity", "of": {"temperature_K": 300}, "method": {"name": "the phonons' Boltzmann equation with three-phonon, four-phonon and isotope scattering, and wave-like tunnelling between branches, on forces from r²SCAN", "program": "The DFT code, phono3py 4.13 and FourPhonon 1.3, with our own scripts for the force constants", "known_error": "In our test of r²SCAN near 300 K on 44 crystals that are bonded in three dimensions, it lay typically 13% above single crystals' measured values and 50% above polycrystals', and one in ten was off by a factor of 2."}, "notes": ["The crystal is taken as perfectly ordered, and any mixing of its elements on one kind of site, as in a solid solution, would usually lower the conductivity, and greatly if their masses differ widely.", "The conductivity is a mean over directions, for the perfect lattice as it is at 0 K, whether or not that survives to this temperature.", "The force constants were fitted to the forces in 52 randomly displaced supercells, with Born charges found by perturbation theory with r²SCAN.", "The strongest bonds set the cubic forces' share, which says little of a loosely held atom.", "The carriers' medians are weighted by the heat that each mode carries, and that of the free path needn't be the product of the other two. These medians follow whichever modes still carry the heat, so more scattering can raise them.", "Branches are counted from the lowest at each wavevector.", "The phonons' mesh has 729 wavevectors, and a listed mode's share of the heat is that of all its equivalent wavevectors together. The modes nearest Γ also stand for the longer waves that the mesh misses, so their shares, and those of the lowest frequencies, depend on the mesh.", "Tunnelling between branches is in the conductivity, and is left out of the shares of the heat and of the medians.", "The grains' walls are taken to scatter every phonon.", "Wavevectors q are in the reciprocal axes of the conventional cell.", "The remaining notes are on the crystal's structure and ground state.", "The gap in r²SCAN is typically 20 to 30% too narrow, by our tests."], "structure": {"cell": {"a": 8.098}, "sites": [["Ba", "8c", 0.25, 0.25, 0.25], ["Mg", "4a", 0, 0, 0], ["Mo", "4b", 0.5, 0.5, 0.5], ["O", "24e", 0.2618, 0, 0]], "relaxed_in": "r²SCAN", "starting_structure": "a calculated one from the Materials Cloud three-dimensional crystals database, as copied in the data set Massive Atomic Diversity"}, "values": {"conductivity_W_per_m_K": 7.2, "isotopically_pure_conductivity_W_per_m_K": 7.3, "conductivity_in_100_nm_grains_W_per_m_K": 4.6, "frequency_below_which_heat_is_carried_in_100_nm_grains_cm-1": {"50%": 88, "90%": 312}, "percent_of_heat_by_the_lowest_three_branches_in_100_nm_grains": 55, "lattice_thermal_diffusivity_mm2_per_s": 2.9, "isochoric_heat_capacity_MJ_per_m3_K": 2.5, "heat_carriers": {"median_free_path_nm": 46, "median_speed_km_per_s": 3.1, "median_lifetime_ps": 11, "percent_of_heat_capacity_that_carries_half_the_heat": 0.74}, "frequency_below_which_heat_is_carried_cm-1": {"50%": 60, "90%": 239}, "percent_of_heat_by_frequency_cm-1": {"0 to 50": 18, "50 to 100": 53, "100 to 150": 7, "150 to 200": 8, "200 to 250": 6, "250 to 300": 2, "300 to 350": 2, "over 350": 5}, "percent_of_heat_by_branch": {"1": 20, "2": 22, "3": 29, "4": 2, "5": 1, "6": 4, "7 to 30": 22}, "modes_that_carry_the_most_heat": [{"branch": 3, "at": "q = (1/9, 1/9, 1/9)", "equivalent_wavevectors": 8, "frequency_cm-1": 51, "speed_km_per_s": 6.1, "lifetime_ps": 40, "percent_of_heat": 13.8}, {"branch": 3, "at": "q = (2/9, 0, 0)", "equivalent_wavevectors": 6, "frequency_cm-1": 53, "speed_km_per_s": 5.5, "lifetime_ps": 30, "percent_of_heat": 5.8}, {"branch": 2, "at": "q = (1/3, 1/9, 1/9)", "equivalent_wavevectors": 24, "frequency_cm-1": 54, "speed_km_per_s": 3.0, "lifetime_ps": 28, "percent_of_heat": 4.9}, {"branch": 2, "at": "q = (2/9, 2/9, 0)", "equivalent_wavevectors": 12, "frequency_cm-1": 49, "speed_km_per_s": 3.3, "lifetime_ps": 38, "percent_of_heat": 4.3}, {"branch": 1, "at": "q = (1/3, 1/9, 1/9)", "equivalent_wavevectors": 24, "frequency_cm-1": 51, "speed_km_per_s": 3.1, "lifetime_ps": 23, "percent_of_heat": 4.1}, {"branch": 3, "at": "q = (1/3, 1/9, 1/9)", "equivalent_wavevectors": 24, "frequency_cm-1": 88, "speed_km_per_s": 4.7, "lifetime_ps": 9.3, "percent_of_heat": 4.1}, {"branch": 1, "at": "q = (2/9, 0, 0)", "equivalent_wavevectors": 6, "frequency_cm-1": 35, "speed_km_per_s": 3.6, "lifetime_ps": 43, "percent_of_heat": 3.5}, {"branch": 2, "at": "q = (2/9, 0, 0)", "equivalent_wavevectors": 6, "frequency_cm-1": 35, "speed_km_per_s": 3.6, "lifetime_ps": 43, "percent_of_heat": 3.5}], "heat_capacity_weighted_anharmonic_linewidth_percent_of_frequency": 1.8, "cubic_forces_at_classical_thermal_displacements_percent_of_harmonic": 15, "four_phonon_percent_of_heat_carrying_phonons_scattering": 6, "tunnelling_percent_of_conductivity": 4}, "ground_state": {"method": "r²SCAN", "program": "dft", "energy_above_hull_meV_per_atom": 0, "magnetic_order": "none"}, "notes_on_the_results": {"notes": ["The conductivity would be 6% higher without four-phonon scattering, and 1% lower in the relaxation-time approximation.", "Our own correction for the longest sound waves, which phono3py's mesh samples poorly, gives 15% of the conductivity.", "Tunnelling isn't calculated again for the mean values without four-phonon scattering, with one isotope of each element and in grains, but is held at 0.31 W/(m K).", "By the fitted force constants, the lowest optical mode at Γ is 123 cm⁻¹, with 100% of its kinetic energy on Ba; and the lowest mode of the waves that double the cell, at L, is 86 cm⁻¹, moving the atoms mostly across the wavevector, with 78% of its kinetic energy on Ba and 15% on Mo.", "A separate calculation of its harmonic spectrum, by frozen waves, found no imaginary mode at its own wavevectors."]}, "run_times": {"this_property": ["Drawing of randomly displaced supercells: 1 s on 4 vCPUs (Intel Xeon).", "r²SCAN single point, 40 runs: from 12 s (30 atoms, 9 k-points) to 27 s (40 atoms, 12 k-points) on 4 vCPUs (AMD EPYC), summing to 13 min.", "r²SCAN single point, 16 runs (50 atoms): from 9 s (12 k-points) to 12 s (9 k-points) on 16 vCPUs (AMD EPYC), summing to 2.7 min.", "r²SCAN DFPT permittivity and Born charges with their ground state (10 atoms, 5×5×5 k-mesh, further k-points of its own for the field's response): 12 s on 4 vCPUs (AMD EPYC).", "phono3py and FourPhonon, phonon Boltzmann transport with three-phonon scattering and randomly sampled four-phonon processes, after a fit of force constants to given forces (10 atoms, 729 three-phonon q-points): 42 s on 16 vCPUs (Intel Xeon).", "Together these used 1.8 vCPU-hours."]}}